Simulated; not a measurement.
{"formula": "BiGaTeO6", "space_group": "P-31c", "property": "Bader charges", "method": {"name": "r²SCAN, with Bader's analysis of the density", "program": "our DFT code", "known_error": "In our tests on over 100 crystals, our DFT code's and VASP's mean charges of an element differed by 0.01 e in the median, and by about 0.3 e at most, in perchlorates, where our DFT code's match a calculation with all the electrons."}, "notes": ["A Bader charge is not an oxidation state: in a salt it's usually smaller, and in an alloy it also counts how the atoms share the space.", "Our own script averages the atoms' charges, and gives any maximum of the density on a bond between two like atoms of a non-metal or metalloid to those atoms.", "The values leave out spin–orbit coupling.", "The remaining notes are on the crystal's structure and ground state.", "With spin–orbit coupling a gap in r²SCAN is usually too narrow, so it needn't be nearer the real one than the gap without."], "values": {"mean_charges_e": {"Bi": 2.13, "Ga": 2.02, "Te": 3.42, "O": -1.26}, "mean_basin_volumes_Å3": {"Bi": 17.9, "Ga": 7.0, "Te": 8.5, "O": 13.7}}, "structure": {"cell": {"a": 5.164, "c": 10.015}, "sites": [["Bi", "2b", 0, 0, 0], ["Ga", "2c", "1/3", "2/3", 0.25], ["Te", "2d", "2/3", "1/3", 0.25], ["O", "12i", 0.0075, 0.3743, 0.6427]], "relaxed_in": "r²SCAN", "starting_structure": "a calculated one from the Alexandria database"}, "ground_state": {"method": "r²SCAN", "program": "our DFT code", "energy_above_hull_meV_per_atom": 0, "magnetic_order": "none"}, "notes_on_the_results": {"notes": ["The remaining notes are on the crystal's structure and ground state.", "Without spin–orbit coupling, a wide gap in r²SCAN of an oxide of Bi is typically within about 10% of the measured edge of absorption."]}, "run_times": {"this_property": ["Our DFT code, r²SCAN single point with Bader charges (18 atoms, 196 k-points): 18 s on 4 vCPUs (AMD EPYC)."]}}